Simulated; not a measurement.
{"formula": "YZrNi8B2", "space_group": "P6/mmm", "property": "optical response and colour of a metal", "method": {"name": "r²SCAN", "program": "dft", "known_error": "In our tests on 21 metals, its reflectance near 633 nm missed the measured one by 4 percentage points in the median, but by 19 to 28 in copper, TiN and AuAl₂, and in an earlier test by 38 in VN."}, "notes": ["The spectrum is that of independent particles, without local fields or spin–orbit coupling. The free electrons' damping isn't calculated, but taken as 0.1 eV. The transitions between bands are smeared by 0.1 eV, and their lifetimes, which would smooth peaks and dips, are left out.", "A reflectance is a flat surface's at normal incidence, and the colour is that of its mirror reflection in daylight. They and ε are means over polarisations. The film is free-standing and has that mean ε, and the sunlight is AM1.5G. The sphere is far smaller than the wavelength, and a value for a range is a mean over photon energy.", "The lowest plasmon is taken as the first energy at which ε₁ rises through zero with an ε₂ under 2, or under 5 if that zero is sharp. The strongest peak of energy loss can lie far higher. Over 8 eV ε₁ often grazes zero, so the plasmon can be many eV wide, and another zero could have counted. Its energy hasn't been tested against measurement."], "structure": {"cell": {"a": 4.873, "c": 6.899}, "sites": [["Y", "1a", 0, 0, 0], ["Zr", "1b", 0, 0, 0.5], ["Ni", "2c", "1/3", "2/3", 0], ["Ni", "6i", 0.5, 0, 0.2929], ["B", "2d", "1/3", "2/3", 0.5]], "relaxed_in": "r²SCAN", "starting_structure": "a calculated one, made by putting other elements into a structure from the Materials Project or the Crystallography Open Database and relaxing it with the learned potential PET-OMat"}, "values": {"unscreened_plasma_energy_of_free_electrons_eV": 3.41, "least_unscreened_plasma_energy_over_polarisations_eV": 2.67, "polarisation_of_plasmon_and_onset": "along c", "lowest_plasmon_eV": 8.88, "interband_onset_eV": null, "reflectance_percent": {"450 nm": 63, "550 nm": 62, "633 nm": 62, "650 nm": 62}, "permittivity_at_633_nm": {"ε1": -6.4, "ε2": 24}, "interband_ε2": {"0.5 eV": 95, "0.75 eV": 67, "1 eV": 46, "1.25 eV": 37, "1.5 eV": 33, "2 eV": 24, "3 eV": 9.8, "5 eV": 7.4}, "plasmonic_quality_−ε1/ε2_at_633_nm": 0.26, "colour_CIELAB": {"L*": 83, "a*": 0, "b*": -1, "C*": 1}, "sunlight_absorbed_by_an_opaque_piece_percent": 35, "daylight_through_a_10_nm_film_percent": 20, "width_of_hyperbolic_range_eV": 0.0, "absorption_of_a_small_sphere_in_water_um2_per_um3": {"400 to 700 nm": 16, "700 to 1350 nm": 4.0}, "mean_interband_ε2_from_800_to_2500_nm": 51}, "ground_state": {"method": "r²SCAN", "program": "dft", "energy_above_hull_meV_per_atom": 17, "magnetic_order": "none"}, "notes_on_the_results": {"notes": ["The free electrons' plasma energy is 3.41 eV (2.7 across c and 4.6 along c). The plasmon is given for light polarised along c, where the crystal conducts best. With the transitions between bands, the lowest plasmon lies at 8.88 eV, where that polarisation's ε₁ rises through zero and ε₂, with the free electrons' part, is 2.0.", "For light polarised along c, the ε₂ of the transitions between bands is already over 1 at 0.3 eV, the lowest energy that is looked at, so no onset is given. A clear window, in which it stays under 1 just above the plasmon, is looked for only where the plasmon lies under 5 eV.", "At 633 nm, depending on the polarisation, it reflects 59% across c and 68% along c, a contrast of 9 points.", "The absorption of a small sphere of it in water has no strong, clear peak between 0.5 and 5 eV, but rises to 71 μm² per μm³ by 5 eV. The sphere's plasmon needs ε₁ near −3.5 and a small ε₂.", "From 0.62 eV to 0.85 eV, ε₁ is negative for one polarisation and positive for another. But to count as hyperbolic it has to be larger in size than ε₂ in both, and no such range is 0.05 eV wide. Within that stretch it comes nearest at 0.72 eV, where ε is 7.4 + 63i across c and −47 + 84i along c."]}, "run_times": {"this_property": ["r²SCAN single point with independent-particle optics (12 atoms, 567 k-points, 185 bands, k·p interpolation between the k-points): 2.3 min on 4 vCPUs (AMD EPYC)."]}}